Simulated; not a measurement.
{"film": "amorphous In–Zn oxide (In:Zn = 2:1)", "defect": "one added H", "method": "Plane-wave PAW DFT in VASP 6.6.1, with the potentials In_d, Ga_d_GW, Zn, O and H, at 450 eV, in a periodic amorphous cell of about 72 metal atoms, made self-consistent at the one k-point (¼, ¼, ¼). Each run begins with a rough one in PBEsol, which in a charged cell gives a BRMIX warning, as it starts from neutral atoms. Every run is a single point at a structure that r²SCAN relaxed in our DFT code, in a cell that a learned potential had quenched. A defect's structure is a minimum from a search about one site. It needn't be the lowest there, nor its charge the stable one. The cell has one defect for about 100 O, and a uniform background cancels any charge. Its O are matched to the perfect film's by the least movement, which also names any vacant site, and a distance from the defect is from the nearest of that site and its H. The O K edge is the absorption of X-rays by one O's 1s electron, in the dipole approximation, as the mean of three polarisations. The cell is made self-consistent, without spin, with a whole 1s electron or half of one taken from that O and from the cell, in the meta-GGA r²SCAN or LAK. With that density held, the empty levels are found at four special k-points. A line's energy is its level, plus the cost in total energy of the whole hole in the same functional, plus one constant for each method, which puts crystalline ZnO's highest peak at 537.6 eV, the median of seven published spectra, which span 1.1 eV. Lines are Gaussians, 1 eV wide at half height, and there are no vibrations or excitations of a second electron. Everything is for 528 to 548 eV. The edge is where the cross-section first reaches 0.25 Mb, the mean energy is weighted by it, and a peak is a maximum that stands out by 3% of the highest. An initial-state shift is the depth of r²SCAN's 1s level with no hole, less the mean in the perfect cell. For that, the levels of the half of the atoms that lie furthest from the defect are aligned with the perfect cell's. The O is the hydroxyl's, or at a vacancy the one within 4 Å whose level the vacancy changes most, up or down. It's compared with the O at the same site of the perfect film. A film's spectrum would be the mean over all its O. The initial-state shifts aren't corrected for the charged defect's periodic images or background. In, Ga and Zn count as bonded to O within 2.65, 2.35 and 2.5 Å, and to H within 2.45, 2.2 and 2.25, and H to O within 1.3.", "film's_making": "The film is modelled by 8 cubic, periodic and stoichiometric cells of 168 atoms, with no surface and no hydrogen of their own. A learned potential cooled each from a melt, at 30 K/ps from 1,900 to 700 K, at no pressure. Most compositions were cooled more slowly, but those like this one then tend to crystallise. r²SCAN relaxed the cells to zero pressure, though a cube keeps a shear stress of about 1 GPa, and aged them: it put a vacancy (neutral, and +2) or a proton at each O, or a hydride beside each metal atom, relaxed, undid that and relaxed again, and kept any form that was over 0.04 eV lower with no O–O or metal–metal bond. A wider search can still find lower ones. A sputtered or ALD film isn't made so, and its structure may differ.", "known_errors": "At three sites in r²SCAN with a whole hole, a 3×3×3 mesh in place of the four k-points changed the cross-section by 1% on average, and moved the edge and peaks by at most 0.1 eV, though a faint peak can come or go. No larger cell was tried, and no second code has repeated a spectrum.", "lab_check": "Six measured peaks of crystalline β-Ga₂O₃, In₂O₃ and Mg(OH)₂ were compared with our nearest ones. On the scale that we had fixed beforehand, from the highest peaks of ZnO and MgO, r²SCAN's with a whole hole were 1.0 eV off on average, or 30% of the peaks' spacing, which misses our bar of 15%. That matched different peaks of MgO, so after seeing the spectra we set the scale here on ZnO alone. On it the miss is 0.5 eV (15%) with a whole hole in either functional, which is no fresh test. Half a hole does as well on the oxides, but gives no separate first peak in the hydroxide. The heights weren't checked, and we found no measured spectrum of a film like these or of a defect.", "series": "O K edges: added H atoms in amorphous In–Zn oxide (In:Zn = 2:1)", "cell": {"name": "cell 7, site 121", "atoms_with_no_defect": "In48 Zn24 O96", "side_Å": 13.01, "film's_density_g/cm³": 6.48}, "charge": "+1", "hydrogen_is": "a hydroxyl", "atoms_within_4_Å_of_the_defect_or_described_below,_by_their_numbers_in_this_cell,_xyz_in_Å": "H 168: 0.00 0.00 0.00; O 113: -0.01 0.47 0.87; O 74: 1.06 -0.66 -1.17; Zn 67: 2.15 0.75 0.06; Zn 54: -0.37 -0.99 2.18; In 34: -1.24 2.23 0.82; O 150: -1.78 -1.74 -1.18; Zn 56: -2.81 -0.22 -0.54; In 24: 1.47 -2.52 -0.17; O 128: -0.17 -2.67 1.20; In 12: -0.74 -1.10 -2.82; O 124: -1.20 2.59 -1.29; O 107: 1.90 2.47 -0.95; In 9: 0.52 2.10 -2.47; O 121: -3.05 1.25 0.65; O 146: 2.93 -1.65 1.12; O 79: -0.91 0.93 -3.45; O 117: 0.96 -0.16 3.58; Zn 52: -1.08 -3.60 -0.37; In 11: 2.72 -0.82 -2.53; O 103: 3.39 1.27 1.50; O 153: -1.06 2.23 3.05", "O": "atom 113", "is": "a hydroxyl's O", "neighbours_(and_how_many_O_each_metal_has)": "Zn at 1.99 Å (4 O), In at 2.15 Å (5 O), Zn at 2.32 Å (5 O); H at 0.987 Å", "from_the_defect_Å": 0.99, "in_the_perfect_film": "Zn at 1.94 Å (4 O), Zn at 1.95 Å (4 O), In at 2.08 Å (5 O)", "moved_from_there_Å": 0.22, "initial-state_shift_in_r²SCAN_eV": 1.12, "of_which_the_change_from_the_perfect_film_eV": 1.38, "absorption_in_the_perfect_film": {"cross-section_in_Mb_at_every_0.5_eV_from_528_eV": {"r²SCAN, whole hole": "0.00 0.00 0.00 0.00 0.02 0.07 0.17 0.31 0.49 0.72 0.96 1.11 1.07 0.83 0.60 0.54 0.56 0.57 0.51 0.51 0.59 0.63 0.58 0.53 0.52 0.53 0.51 0.46 0.40 0.36 0.38 0.38 0.36 0.37 0.38 0.38 0.38 0.42 0.47 0.47 0.42", "r²SCAN, half a hole": "0.00 0.00 0.01 0.02 0.06 0.12 0.22 0.34 0.47 0.64 0.85 1.09 1.21 1.06 0.83 0.70 0.71 0.66 0.61 0.66 0.73 0.72 0.70 0.68 0.66 0.65 0.61 0.53 0.46 0.46 0.46 0.44 0.43 0.45 0.46 0.44 0.44 0.49 0.53 0.50 0.46", "LAK, whole hole": "0.00 0.00 0.00 0.01 0.03 0.08 0.19 0.34 0.54 0.81 1.01 1.07 0.96 0.73 0.55 0.54 0.57 0.56 0.49 0.49 0.58 0.62 0.56 0.51 0.51 0.51 0.48 0.43 0.38 0.35 0.36 0.37 0.36 0.36 0.38 0.38 0.39 0.43 0.48 0.46 0.41"}, "peaks_in_eV_(and_Mb)": {"r²SCAN, whole hole": "533.7 (1.12), 538.4 (0.63), 547.3 (0.48)", "r²SCAN, half a hole": "533.9 (1.21), 538.2 (0.73), 547.0 (0.53)", "LAK, whole hole": "533.4 (1.07), 536.2 (0.57), 538.4 (0.62), 547.1 (0.48)"}, "edge_eV": {"r²SCAN, whole hole": 531.3, "r²SCAN, half a hole": 531.15, "LAK, whole hole": 531.23}, "mean_energy_eV": {"r²SCAN, whole hole": 538.46, "r²SCAN, half a hole": 538.56, "LAK, whole hole": 538.41}}, "absorption_with_the_defect": {"cross-section_in_Mb_at_every_0.5_eV_from_528_eV": {"r²SCAN, whole hole": "0.00 0.00 0.00 0.00 0.00 0.00 0.00 0.00 0.02 0.06 0.15 0.28 0.49 0.76 1.00 1.17 1.16 0.95 0.84 0.75 0.68 0.77 0.92 0.98 0.92 0.85 0.72 0.61 0.60 0.58 0.50 0.42 0.36 0.32 0.32 0.33 0.35 0.36 0.35 0.37 0.38", "r²SCAN, half a hole": "0.00 0.00 0.00 0.00 0.00 0.00 0.00 0.01 0.04 0.09 0.17 0.29 0.44 0.61 0.85 1.11 1.14 0.95 0.76 0.62 0.59 0.63 0.75 0.98 1.19 1.25 1.06 0.93 0.85 0.77 0.69 0.57 0.48 0.45 0.44 0.43 0.43 0.42 0.44 0.46 0.43", "LAK, whole hole": "0.00 0.00 0.00 0.00 0.00 0.00 0.00 0.00 0.02 0.05 0.14 0.28 0.50 0.80 1.01 1.13 1.13 0.95 0.85 0.77 0.68 0.73 0.87 0.93 0.87 0.83 0.72 0.60 0.59 0.58 0.51 0.42 0.35 0.31 0.30 0.32 0.35 0.36 0.35 0.36 0.38"}, "peaks_in_eV_(and_Mb)": {"r²SCAN, whole hole": "535.7 (1.20), 539.4 (0.98)", "r²SCAN, half a hole": "535.8 (1.16), 540.3 (1.26)", "LAK, whole hole": "535.7 (1.16), 539.4 (0.93)"}, "edge_eV": {"r²SCAN, whole hole": 533.39, "r²SCAN, half a hole": 533.36, "LAK, whole hole": 533.41}, "mean_energy_eV": {"r²SCAN, whole hole": 539.38, "r²SCAN, half a hole": 539.93, "LAK, whole hole": 539.37}}, "change_from_the_perfect_film_eV": {"edge": {"r²SCAN, whole hole": 2.09, "r²SCAN, half a hole": 2.2, "LAK, whole hole": 2.18}, "mean energy": {"r²SCAN, whole hole": 0.92, "r²SCAN, half a hole": 1.36, "LAK, whole hole": 0.95}}, "run_times": ["r²SCAN ground state, with core levels and field gradients, in VASP, 2 runs (168 to 169 atoms): 596 to 639 s each on 16 vCPUs (AMD EPYC, Intel Xeon).", "r²SCAN single point with a core hole, and its absorption at that density, in VASP, 2 runs (168 to 169 atoms): 1,833 to 2,473 s each on 16 vCPUs (Intel Xeon).", "r²SCAN single point with half a core hole, and its absorption at that density, in VASP, 2 runs (168 to 169 atoms): 2,039 to 2,615 s each on 16 vCPUs (AMD EPYC).", "LAK single point with a core hole, and its absorption at that density, in VASP, 2 runs (168 to 169 atoms): 1,913 to 2,643 s each on 16 vCPUs (AMD EPYC, Intel Xeon).", "LAK ground state, with core levels and field gradients, in VASP, 2 runs (168 to 169 atoms): 641 to 770 s each on 16 vCPUs (Intel Xeon)."]}